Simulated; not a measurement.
{"formula": "C7H10F6O3", "space_group": "P2_1", "property": "spin–orbit splittings at the band edges", "method": {"name": "r²SCAN with spin–orbit coupling", "program": "dft", "known_error": "In our tests on 11 semiconductors with no atom heavier than tellurium, r²SCAN's split-off energies were typically 5% under the measured ones (in Carrier and Wei, arXiv:cond-mat/0403409), while its gaps are usually too narrow, and its spin splittings have had only one test against measurement (Sakano et al., arXiv:1205.3005)."}, "notes": ["The bands, and so the gap, were made self-consistent with spin–orbit coupling, with no atom moved.", "Coordinates of k are in the reciprocal axes of the conventional cell.", "The remaining notes are on the crystal's structure and ground state.", "In a crystal of molecules, the gap in r²SCAN+rVV10 was typically 35 to 45% narrower than by G₀W₀ in our tests."], "structure": {"cell": {"a": 4.65, "b": 9.581, "c": 10.66, "beta": 99.55}, "sites": [["C", "2a", 0.0274, 0, 0.2407], ["C", "2a", 0.0808, 0.5904, 0.8748], ["C", "2a", 0.127, 0.8562, 0.2048], ["C", "2a", 0.2007, 0.7276, 0.833], ["C", "2a", 0.2672, 0.7767, 0.3222], ["C", "2a", 0.3224, 0.6238, 0.2953], ["C", "2a", 0.4909, 0.5542, 0.4136], ["H", "2a", 0.0982, 0.1159, 0.0739], ["H", "2a", 0.1471, 0.4872, 0.7029], ["H", "2a", 0.1166, 0.5671, 0.2718], ["H", "2a", 0.1292, 0.7824, 0.3957], ["H", "2a", 0.2078, 0.0534, 0.3001], ["H", "2a", 0.2262, 0.3415, 0.9194], ["H", "2a", 0.2845, 0.8683, 0.1398], ["H", "2a", 0.3412, 0.5567, 0.0416], ["H", "2a", 0.3661, 0.1724, 0.8061], ["H", "2a", 0.4735, 0.8278, 0.3605], ["O", "2a", 0.1158, 0.2762, 0.859], ["O", "2a", 0.3085, 0.5193, 0.9543], ["O", "2a", 0.4782, 0.6023, 0.1941], ["F", "2a", 0.0035, 0.3018, 0.2426], ["F", "2a", 0.2408, 0.111, 0.5537], ["F", "2a", 0.3041, 0.8088, 0.9341], ["F", "2a", 0.3543, 0.5685, 0.515], ["F", "2a", 0.4233, 0.7064, 0.7696], ["F", "2a", 0.4709, 0.9176, 0.6034]], "relaxed_in": "r²SCAN+rVV10", "starting_structure": "a measured one from the Crystallography Open Database"}, "values": {"r²SCAN_gap_without_the_coupling_eV": 6.74, "r²SCAN_gap_with_the_coupling_eV": 6.74, "valence_top_at": "zone-boundary point k = (0.5, 0, 0)", "conduction_bottom_at": "Γ", "valence_spin_splitting_meV": 0, "valence_spin_splitting_coefficient_α_eV_Å": "under 0.05", "conduction_spin_splitting_meV": 0, "conduction_spin_splitting_coefficient_α_eV_Å": "under 0.05"}, "ground_state": {"method": "r²SCAN+rVV10", "program": "dft", "energy_above_hull_meV_per_atom": 218, "magnetic_order": "none"}, "notes_on_the_results": {"notes": ["Without the coupling, neither edge is a threefold level that lies clear of the other bands, so no split-off energy is given.", "Spins at the valence edge: the band's two branches lie within 1 meV of each other. Near the zone-boundary point k = (0.5, 0, 0) they have no splitting that is linear in k, or one with a coefficient under 0.05 eV Å.", "Spins at the conduction edge: the band's two branches lie within 1 meV of each other. Near Γ they have no splitting that is linear in k, or one with a coefficient under 0.05 eV Å.", "The remaining notes are on the crystal's structure and ground state.", "Its volume ends 9% smaller than in the measured structure from which it began. The calculation leaves out thermal and zero-point expansion."]}, "run_times": {"this_property": ["r²SCAN single point (52 atoms, 20 k-points): 21 s on 4 vCPUs (AMD EPYC).", "r²SCAN single point (52 atoms, 84 k-points): 21 s on 16 vCPUs (AMD EPYC).", "r²SCAN single point with band energies, 2 runs (52 atoms, 20 k-points): 23 s (bands at 62 k-points) and 26 s (bands at 26 k-points) on 16 vCPUs.", "r²SCAN+SOC single point with band energies (52 atoms, 20 k-points, with a search for the band edges over many further k-points): 2.0 min on 16 vCPUs (AMD EPYC).", "Together these used 53 vCPU-minutes."]}}